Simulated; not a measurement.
{"material": "amorphous Ti₇₅Ge₁₅Pb₁₀ oxide", "family": "optical oxide films and glasses", "design": {"base": "Ti", "second": "Ge", "second_percent": 15, "third": "Pb", "third_percent": 10, "fourth": null, "fourth_percent": 0}, "nominal_atomic_percent": {"Ge": 5.17, "O": 65.52, "Pb": 3.45, "Ti": 25.86}, "method": "One cell of this glass, which learned potentials quenched from the melt and DFT then relaxed. One cell's values scatter about the glass's. Springs kept the hot anions from pairing. So fast a quench leaves more disorder than a real glass has, and the composition may really crystallise or unmix. VASP then calculated the cells in r²SCAN+rVV10 at one k-point, without spin. A cell counts as relaxed if no force is over 0.15 eV/Å. A learned potential proposes how the ions follow a strain or a field, and directions in which it slides are pinned. That can leave one cell's modulus a fifth too high. The moduli are Voigt's averages, an upper bound. Neighbours are counted within 1.32 times the cation's usual distance to its three nearest anions, and their means are over the cations. The mean bond length averages each kind of bond's median. The formation energy is from the elements' crystals and molecules, whose runs had their own cutoff and k-meshes, with no correction. The electrons' responses are plain r²SCAN's. The spectrum is of independent electrons on a finer mesh, with the empty bands raised by HSE06's shift. Tauc's line is fitted where α is 30,000 to 200,000 per cm, and no gap is given where it ends well below the cells' lowest transitions. The index is at 633 nm, from ε∞ in a finite field, with that spectrum's dispersion.", "check_against_measurements": {"summary": "Against measurements on dense films and bulk glasses of oxides and oxynitrides, this method's mean error, and its root-mean-square error in a change, were: density 1% low and 5% (45 cases); Young's modulus 18% low and 21% (29 cases); index 1% high and 3% (34 cases); dielectric constant κ 3% low and 37% (76 cases); Tauc gap 13% low and 23% (31 cases, and 1 with no value). Over amorphous materials of all sorts, they were 1% high and 2% for 50 bond lengths, and 1% high and 13% for 53 coordination numbers. No formation energy or thermal conductivity was compared.", "properties": {"density": {"bar": "met", "least_change_taken_as_resolved": "12%"}, "Young's modulus": {"bar": "missed, with an error in a change of 21% (23% among films), against a bar of 11% and 64% for predicting no change", "least_change_taken_as_resolved": "26%"}, "refractive index": {"bar": "missed, with an error in a change of 4.1% among films, against a bar of 3.5% and 19% for predicting no change", "least_change_taken_as_resolved": "7%"}, "dielectric constant κ": {"bar": "missed, with an error in a change of 37% (45% among films), against a bar of 15% and 90% for predicting no change", "least_change_taken_as_resolved": "57%"}, "Tauc gap": {"bar": "missed, with an error in a change of 23%, against a bar of 9% and 39% for predicting no change", "least_change_taken_as_resolved": "26%"}, "mean bond length": {"bar": "missed, with an error in a change of 2.7% among films, against a bar of 2% and 22% for predicting no change", "least_change_taken_as_resolved": "4%"}, "mean coordination number": {"bar": "missed, with an error in a change of 13% (15% among films), against a bar of 10% and 69% for predicting no change", "least_change_taken_as_resolved": "17%"}}}, "atoms_in_the_cell": {"Ge": 5, "O": 65, "Pb": 3, "Ti": 26}, "density_g_per_cm3": 4.392, "youngs_modulus_gpa": 92.885, "mean_coordination": 5.5, "mean_bond_length_angstrom": 1.992, "formation_energy_ev_per_atom": -2.934, "static_dielectric_constant": 27.587, "refractive_index": 2.278, "tauc_gap_ev": 3.958, "bulk_modulus_gpa": 88.767, "shear_modulus_gpa": 35.035, "electronic_dielectric_constant": 4.895, "hse06_gap_between_levels_at_gamma_ev": 3.952, "failures": [], "structure_from_the_learned_potential": {"cubic_cell_side_angstrom": 10.739, "positions_angstrom": {"Ge": [[5.088, 10.056, 8.099], [0.938, 2.114, 0.59], [7.885, 2.561, 2.806], [4.081, 5.631, 3.503], [1.234, 4.319, 4.393]], "O": [[9.046, 7.152, 1.496], [8.114, 9.334, 2.496], [9.172, 2.142, 3.949], [4.33, 6.815, 0.167], [2.215, 0.053, 4.06], [6.786, 9.656, 7.859], [4.898, 10.708, 4.024], [1.98, 0.086, 6.638], [3.087, 6.868, 2.782], [0.189, 4.444, 3.071], [5.531, 5.879, 4.457], [7.543, 5.033, 6.305], [3.578, 7.17, 5.423], [7.726, 0.022, 4.654], [0.966, 5.655, 5.479], [0.704, 6.234, 1.324], [0.826, 3.723, 10.712], [6.29, 8.403, 3.936], [10.216, 1.136, 0.33], [3.06, 4.457, 4.417], [9.311, 5.077, 0.053], [4.364, 4.381, 9.963], [6.669, 7.32, 6.479], [2.209, 8.573, 0.396], [1.419, 2.715, 5.048], [6.649, 3.48, 3.616], [8.756, 3.498, 1.602], [3.405, 10.53, 8.691], [8.235, 6.883, 8.391], [6.389, 6.876, 1.649], [1.262, 1.981, 2.296], [6.392, 3.519, 0.686], [0.108, 1.22, 8.347], [8.406, 1.029, 7.586], [4.915, 3.917, 6.336], [4.807, 8.931, 9.526], [3.875, 1.712, 5.854], [7.095, 2.402, 6.011], [2.884, 5.094, 7.309], [10.277, 0.19, 5.434], [8.475, 5.71, 3.36], [9.386, 3.065, 9.2], [2.117, 1.307, 10.306], [9.825, 2.997, 6.415], [4.593, 9.479, 6.432], [5.58, 9.663, 1.477], [5.213, 6.325, 8.25], [6.987, 1.157, 2.205], [10.238, 7.208, 9.859], [1.105, 9.616, 8.734], [2.062, 2.715, 7.718], [9.123, 8.027, 4.339], [0.228, 4.998, 8.276], [7.362, 8.308, 10.298], [7.016, 5.555, 10.125], [9.088, 10.019, 9.606], [7.468, 1.733, 9.934], [1.044, 8.207, 6.214], [6.946, 3.812, 8.514], [5.42, 1.099, 8.21], [4.407, 4.695, 2.054], [2.788, 7.49, 8.181], [10.536, 10.471, 2.94], [2.174, 5.944, 10.107], [9.443, 9.014, 7.107]], "Pb": [[10.471, 9.348, 0.752], [9.5, 6.622, 6.11], [5.463, 1.416, 0.432]], "Ti": [[2.682, 8.884, 9.351], [3.192, 3.335, 6.219], [9.173, 9.789, 4.034], [3.646, 5.678, 8.905], [7.871, 3.76, 10.32], [10.737, 3.197, 7.909], [9.662, 5.266, 2.061], [1.96, 0.993, 8.446], [7.735, 7.415, 2.906], [5.424, 7.805, 5.449], [8.558, 6.822, 10.426], [2.244, 6.753, 6.453], [6.4, 10.262, 3.172], [6.898, 2.058, 7.869], [6.378, 4.164, 5.272], [5.702, 8.237, 0.389], [8.792, 1.544, 5.711], [6.848, 5.727, 7.966], [0.783, 1.046, 3.801], [9.224, 1.092, 9.482], [2.396, 6.856, 1.062], [8.217, 8.863, 8.427], [3.548, 0.054, 5.324], [5.361, 5.135, 0.58], [0.397, 5.441, 10.059], [0.458, 9.737, 6.89]]}}, "structure_relaxed_by_dft": {"cubic_cell_side_angstrom": 10.732, "positions_angstrom": {"Ge": [[5.066, 10.06, 8.094], [0.927, 2.11, 0.599], [7.897, 2.553, 2.78], [4.069, 5.655, 3.542], [1.23, 4.281, 4.385]], "O": [[9.016, 7.149, 1.488], [8.116, 9.321, 2.497], [9.173, 2.13, 3.937], [4.321, 6.814, 0.154], [2.229, 0.021, 4.042], [6.765, 9.667, 7.85], [4.912, 10.704, 4.038], [1.952, 0.087, 6.62], [3.076, 6.886, 2.793], [0.178, 4.416, 3.064], [5.555, 5.884, 4.463], [7.552, 5.029, 6.29], [3.585, 7.13, 5.414], [7.724, 0.016, 4.654], [0.98, 5.608, 5.496], [0.681, 6.253, 1.347], [0.822, 3.73, 10.724], [6.287, 8.394, 3.925], [10.186, 1.146, 0.326], [3.065, 4.429, 4.419], [9.31, 5.088, 0.032], [4.373, 4.391, 9.981], [6.687, 7.332, 6.471], [2.192, 8.58, 0.402], [1.426, 2.673, 5.036], [6.664, 3.485, 3.59], [8.763, 3.487, 1.562], [3.37, 10.509, 8.666], [8.243, 6.881, 8.375], [6.357, 6.854, 1.639], [1.267, 1.955, 2.302], [6.384, 3.533, 0.703], [0.104, 1.237, 8.363], [8.392, 1.05, 7.574], [4.925, 3.922, 6.319], [4.792, 8.943, 9.534], [3.873, 1.7, 5.87], [7.087, 2.401, 5.989], [2.906, 5.089, 7.34], [10.27, 0.196, 5.427], [8.46, 5.684, 3.337], [9.368, 3.075, 9.181], [2.106, 1.307, 10.294], [9.817, 2.995, 6.396], [4.577, 9.465, 6.426], [5.582, 9.655, 1.481], [5.214, 6.333, 8.236], [6.992, 1.143, 2.192], [10.237, 7.212, 9.849], [1.086, 9.599, 8.724], [2.05, 2.713, 7.697], [9.088, 7.992, 4.33], [0.234, 5.001, 8.27], [7.338, 8.294, 10.28], [7.017, 5.554, 10.111], [9.058, 10.015, 9.585], [7.451, 1.753, 9.923], [1.033, 8.165, 6.23], [6.938, 3.819, 8.498], [5.399, 1.112, 8.23], [4.401, 4.719, 2.082], [2.789, 7.487, 8.176], [10.537, 10.436, 2.95], [2.164, 5.958, 10.127], [9.42, 9.013, 7.072]], "Pb": [[10.443, 9.336, 0.746], [9.512, 6.597, 6.111], [5.435, 1.416, 0.401]], "Ti": [[2.678, 8.872, 9.355], [3.201, 3.34, 6.22], [9.175, 9.765, 4.036], [3.664, 5.684, 8.943], [7.861, 3.77, 10.308], [10.727, 3.197, 7.891], [9.663, 5.261, 2.043], [1.949, 1.001, 8.432], [7.731, 7.394, 2.91], [5.427, 7.805, 5.444], [8.551, 6.817, 10.398], [2.252, 6.722, 6.469], [6.406, 10.263, 3.165], [6.875, 2.076, 7.842], [6.392, 4.157, 5.25], [5.687, 8.233, 0.388], [8.788, 1.524, 5.698], [6.843, 5.732, 7.941], [0.792, 1.023, 3.817], [9.199, 1.101, 9.474], [2.373, 6.866, 1.078], [8.2, 8.865, 8.397], [3.545, 0.049, 5.317], [5.381, 5.156, 0.632], [0.398, 5.434, 10.046], [0.459, 9.71, 6.9]]}}, "run_times": ["melt and quench on the learned potential PET-MAD-S 1.6 (with VASP's single points, to correct its pressure), 6 runs (99 to 102 atoms): 4,293 to 11,618 s each on 4 vCPUs (AMD EPYC, Intel Xeon).", "r²SCAN+rVV10 relaxation in VASP, 6 runs (99 to 102 atoms): 1,736 to 3,797 s each on 16 vCPUs (AMD EPYC, Intel Xeon).", "r²SCAN response to a field in VASP, 4 runs (99 to 102 atoms): 1,039 to 3,180 s each on 16 vCPUs (AMD EPYC, Intel Xeon).", "r²SCAN+rVV10 force constants in VASP, 4 runs (99 to 102 atoms): 1,199 to 2,330 s each on 16 vCPUs (AMD EPYC, Intel Xeon).", "r²SCAN+rVV10 elastic constants in VASP, 6 runs (99 to 102 atoms): 2,092 to 5,696 s each on 16 vCPUs (AMD EPYC, Intel Xeon).", "HSE06 levels in VASP, 4 runs (99 to 102 atoms): 241 to 342 s each on 16 vCPUs (AMD EPYC, Intel Xeon).", "r²SCAN optical spectrum in VASP, 4 runs (99 to 102 atoms): 700 to 1,074 s each on 16 vCPUs (Intel Xeon).", "r²SCAN response to a field in VASP (again, by damped steps, as the Born charges had missed their sum rule) (101 atoms): 3,741 s on 16 vCPUs (AMD EPYC)."]}